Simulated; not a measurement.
{"formula": "NiVSe3", "space_group": "Ama2", "property": "magnetic ground state among collinear orders", "method": {"name": "r²SCAN+rVV10", "program": "dft", "known_error": "On metals of V to Ni other than oxides and halides in our tests, it told rightly whether a magnet has a net moment or is an antiferromagnet in 82 of 96, made strong magnets' net moments 14% too large on average, and gave moments to 13 of 22 that have no magnetic order. Its competing phases and elements may have used any of our builds. Put on one zero, their energies agreed within 0.13 meV per atom in nine of ten, but about one magnetic run in fifty ended in another state."}, "notes": ["The moments are spins alone, and a site's is that within a sphere whose radius is about 0.4 of its atom's shortest bond.", "A label such as Se1 counts that element's sites, in the structure's order.", "Plain r²SCAN's moments in the antiferromagnetic metals that we tested were about right where the measured ones are large, but 1 to 2 μB too high where those are about 2 μB or less. Plain r²SCAN also gives moments, small or large, to many metals that have no magnetic order.", "Without a U, r²SCAN+rVV10 can turn an insulating sulfide or selenide with moments into a metal, as r²SCAN did GaV₄S₈ in our tests, though most such metals had no gap in HSE06 either."], "caution": "Some of these results are doubtful; see the notes after them.", "structure": {"cell": {"a": 3.427, "b": 21.044, "c": 5.819}, "sites": [["Ni", "4b", 0.25, 0.1315, 0], ["V", "4b", 0.25, 0.3327, 0.152], ["Se", "4b", 0.25, 0.1231, 0.3912], ["Se", "4b", 0.25, 0.2321, 0.8556], ["Se", "4b", 0.25, 0.4294, 0.3738]], "relaxed_in": "r²SCAN+rVV10", "starting_structure": "a calculated one from the Alexandria database"}, "values": {"magnetic_order": "antiferromagnetic", "kind_of_order_is_decided_in_this_method": true, "net_moment_μB_per_formula_unit": 0.0, "site_moments_μB": {"Ni": [0.36, -0.36], "V": [0.88, -0.88], "Se1": [0.08, -0.08], "Se2": [0.06, -0.06], "Se3": [0.07, -0.07]}, "list_of_orders": [{"order": "the ground state's order (spins opposed in all of the Ni–V pairs at 2.76 Å, none of the V–V pairs at 3.42 Å, all of the Ni–V pairs at 4.22 Å, none at 4.31 Å, all of the V–V pairs at 4.83 Å, all of the Ni–Ni pairs at 5.80 Å and none at 5.82 Å)", "energy_meV_per_magnetic_atom": -4.9}, {"order": "spins opposed in all of the Ni–V pairs at 2.76 Å, none of the V–V pairs at 3.42 Å, all of the Ni–V pairs at 4.22 Å, all at 4.31 Å, none of the V–V pairs at 4.83 Å, all of the Ni–Ni pairs at 5.80 Å and none at 5.82 Å", "energy_meV_per_magnetic_atom": -4.4}, {"order": "spins opposed in all of the Ni–V pairs at 2.76 Å, none of the V–V pairs at 3.42 Å, all of the Ni–V pairs at 4.22 Å, none at 4.31 Å, all of the V–V pairs at 4.83 Å, none of the Ni–Ni pairs at 5.80 Å and none at 5.82 Å", "energy_meV_per_magnetic_atom": -1.9}, {"order": "Ni opposed to V (spins opposed in all of the Ni–V pairs at 2.76 Å, none of the V–V pairs at 3.42 Å, all of the Ni–V pairs at 4.22 Å, all at 4.31 Å, none of the V–V pairs at 4.83 Å, none of the Ni–Ni pairs at 5.80 Å and none at 5.82 Å)", "energy_meV_per_magnetic_atom": 0}]}, "ground_state": {"method": "r²SCAN+rVV10", "program": "dft", "energy_above_hull_meV_per_atom": 154}, "notes_on_the_results": {"notes": ["By their coarse meshes of k-points, the list's energies can be several meV off.", "Spins are parallel out to 3.43 Å, and opposed in all of the V–V pairs at 4.85 Å and in none at 5.82 Å. The spins form alternating (010) layers, 3.5 to 7.0 Å apart.", "This is the lowest state found from 17 collinear starts. The list's distances and energies, per V, are from rougher runs with fewer k-points, on the structure relaxed from parallel spins. With the two compared states relaxed and with the full k-points, this state lies 3.5 meV per V below the state that parallel spins led to. Some spins of a parallel start turned over by themselves, so there is no relaxed parallel state to compare with. The list leaves out further states, from +20 up."]}}